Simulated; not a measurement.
{"formula": "Hf2PdH2", "space_group": "I4/mmm", "property": "Bader charges", "method": {"name": "r²SCAN, with Bader's analysis of the density", "program": "our DFT code", "known_error": "In our tests on over 100 crystals, our DFT code's and VASP's mean charges of an element differed by 0.01 e in the median, and by about 0.3 e at most, in perchlorates, where our DFT code's match a calculation with all the electrons."}, "notes": ["A Bader charge is not an oxidation state: in a salt it's usually smaller, and in an alloy it also counts how the atoms share the space.", "Our own script averages the atoms' charges, and gives any maximum of the density on a bond between two like atoms of a non-metal or metalloid to those atoms.", "Electrons between the atoms, as in an electride, count as an atom's unless the density has a maximum there.", "The values leave out spin–orbit coupling."], "values": {"mean_charges_e": {"Hf": 1.6, "Pd": -1.67, "H": -0.76}, "mean_basin_volumes_Å3": {"Hf": 13.9, "Pd": 22.4, "H": 6.0}}, "structure": {"cell": {"a": 3.201, "c": 12.17}, "sites": [["Hf", "4e", 0, 0, 0.3576], ["Pd", "2a", 0, 0, 0], ["H", "4d", 0, 0.5, 0.25]], "relaxed_in": "r²SCAN", "starting_structure": "a calculated one from the Materials Project"}, "ground_state": {"method": "r²SCAN", "program": "our DFT code", "energy_above_hull_meV_per_atom": 51, "magnetic_order": "none"}, "run_times": {"this_property": ["Our DFT code, r²SCAN single point with Bader charges (5 atoms, 1,600 k-points): 10 s on 4 vCPUs (AMD EPYC)."]}}